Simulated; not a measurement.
{"formula": "HfCoP", "space_group": "Pnma", "property": "Bader charges", "method": {"name": "r²SCAN, with Bader's analysis of the density", "program": "our DFT code", "known_error": "In our tests on over 100 crystals, our DFT code's and VASP's mean charges of an element differed by 0.01 e in the median, and by about 0.3 e at most, in perchlorates, where our DFT code's match a calculation with all the electrons."}, "notes": ["A Bader charge is not an oxidation state: in a salt it's usually smaller, and in an alloy it also counts how the atoms share the space.", "Our own script averages the atoms' charges, and gives any maximum of the density on a bond between two like atoms of a non-metal or metalloid to those atoms.", "Electrons between the atoms, as in an electride, count as an atom's unless the density has a maximum there.", "The values leave out spin–orbit coupling."], "structure": {"cell": {"a": 6.241, "b": 3.652, "c": 7.049}, "sites": [["Hf", "4c", 0.0199, 0.25, 0.1832], ["Co", "4c", 0.1382, 0.25, 0.5619], ["P", "4c", 0.273, 0.25, 0.8855]], "relaxed_in": "r²SCAN", "starting_structure": "a calculated one from the Materials Project"}, "values": {"mean_charges_e": {"Hf": 1.63, "Co": -0.26, "P": -1.38}, "mean_basin_volumes_Å3": {"Hf": 12.4, "Co": 11.6, "P": 16.2}}, "ground_state": {"method": "r²SCAN", "program": "our DFT code", "energy_above_hull_meV_per_atom": 0, "magnetic_order": "none"}, "run_times": {"this_property": ["Our DFT code, r²SCAN single point with Bader charges (12 atoms, 540 k-points): 59 s on 4 vCPUs (AMD EPYC)."]}}